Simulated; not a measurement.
{"formula": "CoTe2", "space_group": "Pnnm", "property": "phonon-limited electrical resistivity", "method": {"name": "An attempt at harmonic phonons and their coupling to each spin's electrons by linear response in PBEsol, without spin–orbit coupling, and then at the Boltzmann equation with the spins held as they came out, whose result our own script scales to the converged plasma energies", "program": "dft"}, "notes": ["Magnons and disorder of the spins are left out. They add to the resistivity and mix the two spins' currents, the more so the nearer the ordering temperature is, which isn't calculated here.", "These numbers are for spins that are held in order, which can itself make directions differ. If the real crystal orders only below 300 K, or not at all, then at 300 K its current isn't polarised, and any disordered moments may scatter more than the phonons do.", "It's in PBEsol since we don't run r²SCAN's linear response on magnets.", "The remaining notes are on the crystal's structure and ground state.", "r²SCAN can give a metal moments that are too large, or that the real one lacks, and can choose the wrong order."], "caution": "Some of these results are doubtful; see the notes after them.", "values": {"resistivity_300K_microohm_cm": null}, "structure": {"cell": {"a": 5.328, "b": 6.398, "c": 3.938}, "sites": [["Co", "2a", 0, 0, 0], ["Te", "4g", 0.2197, 0.3657, 0]], "relaxed_in": "r²SCAN", "starting_structure": "a measured one from the Crystallography Open Database"}, "ground_state": {"method": "r²SCAN", "program": "dft", "energy_above_hull_meV_per_atom": 0, "magnetic_order": "ferromagnetic"}, "notes_on_the_results": {"notes": ["No value is given. PBEsol loses or turns 83% of its moments, so the response would be of another state than the ground state's. Either state may be the real one.", "Its moments change by 100% with the smearing and k-points of the linear response, so they are too fragile for it. The run's numbers follow all the same. They may be far off.", "The DFT code relaxed the crystal again in PBEsol, starting from the ground state's magnetic order, where its volume is 6.4% smaller and its cell's proportions change by 2%. The moments within its atoms' spheres are 84% below the ground state's, and its net moment is 0.21 μB per formula unit, against the ground state's 1.00. Linear response gave its harmonic phonons and their coupling to each spin's electrons, on a mesh that stands for a supercell 12 Å wide.", "With the spins held as they came out, the Boltzmann equation gives a perfect crystal 30.3 μΩ cm from phonons at 300 K, as the inverse of its mean conductivity. It is 24.8 along a, 29.5 along b and 40.0 along c. The mean free path, weighted by the current, is 4.79 nm.", "Carriers, in PBEsol: those of each spin have a plasma energy of 2.73 eV and 0.48 states per eV per atom, with λ = 0.39 and λ_tr = 0.40. λ_tr counts each collision by how much it turns the current.", "The two spins conduct alike along every direction, so the current isn't polarised.", "By Drude's formula, the resistivity is scaled from the plasma energies on the Fermi surface's mesh to the converged ones. On half as many points along each axis of that mesh, it differs by up to 5%. For any spin that carries much of the current, the full mesh's density of states is within 3% of the converged one. The phonons' own mesh wasn't refined. At q = (0, 0, 0.5), q = (0, 0.5, 0), q = (0, 0.5, 0.5), q = (0.5, 0, 0.5), q = (0.5, 0.5, 0) and q = (0.5, 0.5, 0.5) in the reciprocal axes of the cell that is given, where a distortion would double the primitive cell, the phonons are merely interpolated, so an instability there could be missed."], "on_the_method": {"known_error": "It leaves out magnons and disorder of the spins, and in our tests it gave 0.24 to 0.79 times the measured resistivities of seven magnets that are ordered at 300 K, and Fe's current a polarisation of 21%, against 77% measured in a film (arXiv:2412.20531). Those runs had passed the checks that this one failed."}}, "run_times": {"this_property": ["PBEsol single point, 2 runs (6 atoms, spin-polarised): 7 s (72 k-points) and 20 s (672 k-points) on 4 vCPUs (AMD EPYC).", "PBEsol relaxation (6 atoms, 280 k-points, spin-polarised, 8 steps): 11 s on 16 vCPUs (AMD EPYC).", "PBEsol DFPT electron–phonon coupling with its ground state and Boltzmann resistivity (6 atoms, 324 k-points, 12-point q-mesh, 6,144-point fine k- and q-mesh, spin-polarised): 16 min on 60 vCPUs (AMD EPYC).", "Together these used 17 vCPU-hours."]}}